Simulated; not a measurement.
{"material": "amorphous SiO₂/largely crystalline HfO₂ with an oxide layer of 50% Pr and 50% W", "family": "dipole layers between amorphous silica and largely crystalline hafnia", "design": {"dopant": "Pr", "codopant": "W", "share": 50}, "added_cations_1e14_per_cm2": {"Pr": 3.63, "W": 3.63}, "method": "Learned potentials made this structure. NEP89 quenched the two films, and PET-MAD relaxed them, and then, with every mass set to 25 u, melted the middle of the stack at 5000 K, held it at 3200 K for 4.5 ps, cooled it to 1400 K in 9 ps and then to 100 K, and relaxed it. r²SCAN in our DFT code at 500 eV (PAW, Γ point, dipole correction) then relaxed it for up to 12 steps, towards 0.12 eV/Å. Atoms tagged 0 stayed where the potentials put them, and those tagged 2 moved as one body. The undoped stacks' and crystalline oxides' values were calculated beforehand in our DFT code, with the same PAW files. A threshold shift is the vacuum step of a blank, which is the same stack with a layer of HfO₂, less this stack's. The learned potential is poor for open 4f shells, so it melted La in place of Pr, and only the DFT relaxation tells the two apart. There Pr is trivalent, with its 4f electrons held in the core, so their levels are left out of the gap.", "check_against_measurements": "This method missed its check: for six elements, differences between mean shifts were 0.32 V off, where 0.25 was allowed and predicting no change gives 0.44. That supports a large change's direction, and not its size. The other quantities are unchecked. No measured shift was compared for Pr. No measured shift was compared for W.", "limits": "There is no silicon channel, gate metal or fixed charge, and the layer was put at the interface by hand. The potentials have no explicit long-range electrostatics. PET-MAD's energies favour large dipoles more than r²SCAN's do, so it probably exaggerates differences between layers. The slab's free faces can set its gap. The melt's height is fixed by an assumed volume for each oxide, which the added thickness mostly repeats.", "note": "This is one small glass. Its step scatters from glass to glass by 0.6 to 1.2 V, depending on the layer, so only the mean of many is a prediction. A state's shares are as our DFT code divides it among the atoms, and another division would give other shares.", "caution": "Some of these results are doubtful; see the notes after them.", "zero_of_the_shifts": "The blank only adds HfO₂ to HfO₂, which should shift nothing, yet its vacuum step lies 0.26 ± 0.05 V from that of the stack with no layer, for an unknown cause. So the zero of these shifts is unsure by about that much, and those from the blank were mostly more negative than the measured ones.", "threshold_shift_of_all_cells_V": {"mean": -0.408, "standard_error": 0.081, "cells": 127, "mean_from_the_stack_with_no_layer": -0.145}, "r2SCAN": {"vacuum_step_hafnia_less_silica_eV": -1.068, "slab_gap_eV": 3.535, "highest_filled_state_shares": {"O": 0.94, "Si": 0.0, "Hf": 0.04, "W": 0.02, "Pr": 0.01}, "lowest_empty_state_shares": {"O": 0.38, "Si": 0.0, "Hf": 0.05, "W": 0.53, "Pr": 0.05}, "threshold_shift_V": -0.555, "largest_force_left_eV_per_angstrom": 0.092, "dopants": {"Pr": {"effective_coordination_number": 5.07, "oxygen_bond_angstrom": 2.372, "share_of_its_oxygens_on_Si": 0.33, "share_of_its_oxygens_on_Hf": 0.17}, "W": {"effective_coordination_number": 4.3, "oxygen_bond_angstrom": 1.819, "share_of_its_oxygens_on_Si": 0.0, "share_of_its_oxygens_on_Hf": 0.53}}, "Si_O_Si_bridges": 44, "oxygens_on_one_Si": 8, "O_O_bonds": 0}, "structure_from_the_learned_potentials": {"cell_angstrom": [10.5, 10.5, 30.0], "elements": "O Si O Si O O O Si Si Si Si O O O O O O O Si O O O O O O O O Si Si O O O Si Si Si Si O O O O O Si O Si Si O O Si O O O Si Si Si O O Si O O O O O O O O O O Si Si O O Si O O O O Hf O Hf O Hf O O O O O O O Hf O O O O Hf O Hf Hf Hf Hf Hf O O O O O O O O Hf Hf O O O O O O O O Hf Hf O O Hf O Hf O O Hf O Hf O Hf O O Hf O Hf O Hf Hf O Hf O O O O O O W O O Pr O O Pr O W O O O W O O W Pr O O Pr O O", "tags": "11100011011101111000110011011101001011001111000111100000000100000100000112211211111112122112122122112222121111211122211212222222211211212212112211111111111111111111111111", "positions_angstrom": [[8.314, 5.262, 12.025], [6.574, 9.712, 19.808], [6.746, 2.268, 10.054], [8.991, 2.382, 6.337], [5.299, 9.043, 7.236], [9.316, 6.219, 5.251], [4.148, 9.486, 17.097], [9.576, 1.311, 11.201], [4.609, 7.704, 7.819], [2.046, 4.976, 11.307], [6.776, 2.218, 11.685], [2.884, 1.746, 10.613], [9.418, 9.768, 7.598], [0.329, 2.367, 11.278], [7.12, 5.226, 9.683], [3.141, 6.212, 11.448], [4.391, 5.11, 9.502], [3.86, 3.095, 8.124], [1.38, 1.75, 6.696], [6.755, 5.609, 5.243], [2.531, 3.7, 12.179], [4.563, 7.661, 9.472], [10.026, 8.776, 5.25], [5.055, 3.831, 5.984], [6.281, 3.781, 11.994], [8.989, 1.04, 9.711], [8.08, 2.36, 7.69], [4.457, 6.391, 10.473], [9.654, 6.07, 11.504], [7.097, 5.067, 15.18], [10.437, 7.407, 7.448], [8.347, 1.91, 12.09], [5.292, 5.45, 5.917], [2.692, 6.386, 6.268], [2.574, 0.761, 9.364], [8.342, 5.941, 8.876], [5.722, 6.256, 11.541], [9.623, 5.79, 9.881], [0.071, 2.704, 6.609], [8.96, 0.892, 5.632], [1.945, 4.468, 9.764], [1.875, 2.22, 11.803], [0.632, 5.431, 11.937], [0.686, 9.34, 10.98], [9.948, 10.167, 6.1], [8.339, 5.241, 7.436], [8.464, 3.611, 5.418], [7.619, 1.471, 8.95], [10.182, 10.416, 11.725], [1.676, 10.092, 9.939], [9.628, 7.393, 12.357], [4.161, 2.634, 6.602], [5.199, 0.071, 7.751], [8.218, 5.172, 5.817], [0.951, 0.298, 6.097], [2.693, 2.35, 5.93], [10.4, 7.28, 5.818], [2.547, 5.174, 7.361], [3.906, 0.121, 8.729], [10.285, 8.526, 9.883], [8.208, 7.57, 8.717], [5.4, 6.366, 7.284], [3.919, 6.022, 5.233], [6.625, 0.3, 8.458], [1.715, 1.569, 8.259], [5.775, 1.281, 12.464], [4.995, 1.237, 6.625], [9.597, 8.398, 8.448], [3.162, 4.442, 8.688], [3.12, 7.67, 7.162], [1.366, 6.71, 5.416], [6.907, 5.094, 11.276], [5.189, 1.347, 16.124], [1.687, 9.668, 24.762], [1.688, 6.17, 24.767], [10.216, 9.622, 20.962], [1.343, 2.639, 18.58], [1.685, 2.667, 24.763], [6.346, 6.268, 19.458], [8.234, 5.887, 20.096], [3.79, 0.919, 20.5], [2.796, 2.732, 20.336], [5.321, 2.521, 21.103], [5.212, 6.18, 21.17], [4.925, 1.312, 18.81], [4.092, 4.42, 22.753], [2.187, 5.486, 17.234], [9.342, 4.426, 22.752], [2.838, 7.919, 24.338], [2.673, 9.649, 20.631], [9.933, 8.035, 18.813], [9.345, 7.918, 22.753], [2.748, 5.831, 20.54], [2.834, 0.918, 24.335], [6.613, 0.921, 22.95], [1.084, 9.616, 19.188], [0.252, 9.668, 23.233], [5.503, 6.17, 23.237], [0.579, 6.422, 17.951], [9.212, 7.737, 20.633], [9.339, 0.924, 22.75], [1.367, 4.42, 22.948], [9.378, 9.672, 24.701], [9.376, 2.672, 24.703], [8.943, 3.107, 15.116], [9.38, 6.17, 24.709], [7.466, 0.585, 20.052], [2.962, 3.024, 17.268], [5.988, 8.181, 16.988], [9.643, 4.465, 20.606], [6.617, 4.421, 22.947], [2.538, 0.714, 18.647], [0.076, 2.711, 21.189], [1.939, 7.74, 19.007], [4.088, 0.919, 22.753], [6.939, 6.169, 24.766], [4.129, 9.671, 24.711], [7.306, 8.302, 20.251], [3.966, 4.344, 20.705], [8.084, 0.92, 24.335], [8.985, 0.285, 16.444], [4.129, 6.167, 24.706], [8.088, 7.919, 24.337], [1.372, 7.919, 22.947], [2.835, 4.417, 24.337], [6.936, 2.672, 24.764], [6.619, 7.918, 22.949], [5.499, 2.671, 23.237], [6.938, 9.668, 24.763], [6.477, 2.562, 19.297], [0.685, 9.723, 17.238], [5.5, 9.669, 23.238], [8.244, 2.968, 20.22], [5.32, 9.872, 20.882], [0.249, 2.67, 23.234], [5.501, 4.371, 19.303], [8.086, 4.42, 24.336], [1.363, 0.919, 22.946], [9.319, 1.167, 20.668], [0.251, 6.171, 23.237], [6.503, 6.35, 17.522], [3.489, 7.671, 20.428], [4.094, 7.925, 22.756], [4.126, 2.669, 24.705], [2.656, 0.808, 15.73], [0.299, 2.467, 17.032], [6.477, 9.69, 18.23], [8.008, 8.291, 16.433], [8.184, 4.186, 16.264], [0.424, 4.483, 19.075], [4.867, 7.655, 19.011], [5.176, 6.007, 14.159], [10.171, 9.37, 14.635], [0.12, 1.018, 19.244], [0.24, 1.437, 15.116], [4.343, 3.888, 15.104], [9.618, 9.139, 16.332], [1.565, 8.592, 12.064], [9.389, 5.247, 17.041], [2.863, 5.962, 14.767], [2.717, 4.4, 15.841], [1.456, 3.644, 14.913], [2.017, 1.367, 13.139], [3.838, 0.704, 17.091], [0.896, 7.437, 13.85], [0.009, 6.256, 21.16], [0.238, 7.345, 16.236], [4.208, 1.753, 14.005], [7.304, 3.196, 17.53], [5.347, 7.861, 15.157]]}, "structure_after_r2SCAN": {"cell_angstrom": [10.5, 10.5, 30.0], "elements": "O Si O Si O O O Si Si Si Si O O O O O O O Si O O O O O O O O Si Si O O O Si Si Si Si O O O O O Si O Si Si O O Si O O O Si Si Si O O Si O O O O O O O O O O Si Si O O Si O O O O Hf O Hf O Hf O O O O O O O Hf O O O O Hf O Hf Hf Hf Hf Hf O O O O O O O O Hf Hf O O O O O O O O Hf Hf O O Hf O Hf O O Hf O Hf O Hf O O Hf O Hf O Hf Hf O Hf O O O O O O W O O Pr O O Pr O W O O O W O O W Pr O O Pr O O", "tags": "11100011011101111000110011011101001011001111000111100000000100000100000112211211111112122112122122112222121111211122211212222222211211212212112211111111111111111111111111", "positions_angstrom": [[8.364, 5.181, 11.999], [5.991, 9.777, 19.693], [6.722, 2.241, 10.087], [8.991, 2.382, 6.337], [5.299, 9.043, 7.236], [9.316, 6.219, 5.251], [3.587, 9.418, 16.943], [9.545, 1.319, 11.18], [4.609, 7.704, 7.819], [2.037, 5.023, 11.313], [6.727, 2.221, 11.728], [2.849, 1.791, 10.592], [9.418, 9.768, 7.598], [0.272, 2.411, 11.249], [7.121, 5.25, 9.699], [3.192, 6.204, 11.46], [4.404, 5.108, 9.487], [3.86, 3.095, 8.124], [1.38, 1.75, 6.696], [6.755, 5.609, 5.243], [2.484, 3.729, 12.176], [4.574, 7.66, 9.468], [10.026, 8.776, 5.25], [5.055, 3.831, 5.984], [6.266, 3.797, 11.988], [8.973, 1.052, 9.694], [8.08, 2.36, 7.69], [4.492, 6.383, 10.457], [9.642, 6.074, 11.47], [6.6, 5.206, 15.033], [10.437, 7.407, 7.448], [8.317, 1.878, 12.11], [5.292, 5.45, 5.917], [2.692, 6.386, 6.268], [2.574, 0.765, 9.367], [8.342, 5.941, 8.876], [5.736, 6.263, 11.547], [9.639, 5.783, 9.849], [0.071, 2.704, 6.609], [8.96, 0.892, 5.632], [1.951, 4.512, 9.769], [1.822, 2.258, 11.766], [0.636, 5.514, 11.924], [0.686, 9.345, 10.981], [9.948, 10.167, 6.1], [8.339, 5.241, 7.436], [8.464, 3.611, 5.418], [7.598, 1.484, 8.957], [10.173, 10.437, 11.694], [1.691, 10.094, 9.951], [9.501, 7.414, 12.277], [4.161, 2.634, 6.602], [5.199, 0.071, 7.751], [8.218, 5.172, 5.817], [0.951, 0.298, 6.097], [2.693, 2.35, 5.93], [10.4, 7.28, 5.818], [2.547, 5.174, 7.361], [3.906, 0.121, 8.729], [10.3, 8.536, 9.867], [8.208, 7.57, 8.717], [5.4, 6.366, 7.284], [3.919, 6.022, 5.233], [6.625, 0.3, 8.458], [1.715, 1.569, 8.259], [5.69, 1.355, 12.538], [4.995, 1.237, 6.625], [9.597, 8.398, 8.448], [3.162, 4.442, 8.688], [3.12, 7.67, 7.162], [1.366, 6.71, 5.416], [6.927, 5.094, 11.298], [4.756, 1.294, 16.157], [1.062, 9.728, 24.688], [1.063, 6.231, 24.692], [9.61, 9.688, 20.908], [0.78, 2.688, 18.465], [1.061, 2.728, 24.688], [5.77, 6.333, 19.365], [7.637, 5.94, 20.063], [3.209, 0.99, 20.427], [2.22, 2.794, 20.234], [4.738, 2.6, 21.016], [4.625, 6.236, 21.09], [4.359, 1.355, 18.741], [3.468, 4.481, 22.678], [1.685, 5.691, 17.034], [8.717, 4.486, 22.677], [2.213, 7.979, 24.264], [2.065, 9.731, 20.589], [9.468, 8.025, 18.853], [8.721, 7.978, 22.679], [2.178, 5.91, 20.383], [2.21, 0.979, 24.261], [5.988, 0.981, 22.875], [0.469, 9.662, 19.186], [-0.373, 9.729, 23.158], [4.878, 6.23, 23.163], [0.056, 6.538, 17.799], [8.605, 7.763, 20.583], [8.714, 0.985, 22.676], [0.742, 4.481, 22.874], [8.754, 9.733, 24.626], [8.752, 2.733, 24.628], [8.497, 3.282, 15.072], [8.755, 6.23, 24.634], [6.876, 0.648, 19.96], [2.431, 3.233, 17.2], [5.567, 8.248, 16.808], [9.085, 4.524, 20.493], [5.992, 4.482, 22.872], [1.999, 0.736, 18.531], [-0.535, 2.786, 21.128], [1.456, 7.89, 18.842], [3.464, 0.98, 22.678], [6.314, 6.23, 24.691], [3.504, 9.731, 24.636], [6.727, 8.375, 20.148], [3.381, 4.422, 20.613], [7.459, 0.981, 24.26], [8.454, 0.484, 15.902], [3.504, 6.228, 24.632], [7.464, 7.98, 24.262], [0.747, 7.98, 22.872], [2.21, 4.478, 24.262], [6.311, 2.732, 24.689], [5.994, 7.979, 22.874], [4.874, 2.732, 23.162], [6.313, 9.729, 24.689], [5.896, 2.651, 19.178], [-0.079, 9.872, 17.249], [4.875, 9.729, 23.163], [7.667, 3.028, 20.094], [4.729, 9.921, 20.766], [-0.375, 2.731, 23.159], [4.911, 4.448, 19.2], [7.462, 4.481, 24.262], [0.739, 0.98, 22.872], [8.718, 1.24, 20.596], [-0.373, 6.231, 23.162], [6.084, 6.458, 17.436], [2.931, 7.753, 20.301], [3.469, 7.986, 22.681], [3.501, 2.73, 24.63], [2.18, 0.911, 15.696], [-0.142, 2.396, 16.881], [5.916, 9.752, 18.109], [7.555, 8.476, 16.213], [7.656, 4.344, 16.172], [-0.137, 4.523, 18.945], [4.322, 7.705, 18.917], [4.713, 6.075, 13.958], [10.024, 9.552, 14.465], [-0.418, 1.106, 19.227], [-0.177, 1.626, 14.826], [3.922, 3.963, 15.021], [9.14, 9.365, 16.051], [1.536, 8.581, 12.068], [8.858, 5.399, 16.963], [2.474, 6.044, 14.6], [2.288, 4.488, 15.77], [1.014, 3.766, 14.825], [1.908, 1.405, 13.1], [3.33, 0.638, 17.042], [0.664, 7.53, 13.878], [-0.576, 6.291, 21.101], [-0.276, 7.514, 16.131], [4.038, 1.799, 14.048], [6.747, 3.341, 17.419], [4.926, 7.952, 14.992]]}, "notes_on_the_results": {"known_limit": "Where our DFT code holds a lanthanide's 4f shell in the core, it uses pslibrary's PAW files with an added f projector. That projector was set by agreement with VASP, so a repeat in VASP isn't wholly independent. "}, "run_times": ["melt and quench of 2 cells with the learned potential PET-MAD, 64 runs (170 atoms): 2,576 to 5,684 s each on 4 vCPUs (AMD EPYC, Intel Xeon).", "r²SCAN relaxation in our DFT code, 128 runs (170 atoms): 158 to 1,750 s each on 16 vCPUs (AMD EPYC, Intel Xeon).", "HSE06 single point in our DFT code, 4 runs (170 atoms): 580 to 999 s each on 16 vCPUs (AMD EPYC, Intel Xeon)."]}